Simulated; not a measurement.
{"subject": "Segregation of Ti in place of Cu to the coincidence interface of Al-terminated θ-CuAl2(001) with O-terminated α-quartz SiO2(0001)", "series": ["Guests in place of Cu at the coincidence interface of Al-terminated θ-CuAl2(001) with O-terminated α-quartz SiO2(0001), in which the guest changes", "Ti in place of Cu at the interfaces of CuAl2 (θ phase), in which the other material or the faces that meet changes"], "method": "Plane-wave PAW r²SCAN, at a cutoff of 540 eV, with no spin–orbit coupling, zero-point energy or entropy. The periodic cell has 175 sites and one guest for every 1.08 nm² of the interface, 8.5 Å from its images. Its size is fixed, and its second interface, whose atoms are held, is 12.2 Å away across the CuAl2. The learned potential PET-MAD proposed forms at the interface from 35 starts. r²SCAN relaxed 5 of those forms, mostly the likeliest to be lowest. The perfect crystal, in a cell of 96 sites, was searched likewise. Throughout, the perfect crystal included, the guest replaces one Cu atom. It may prefer another sort of site, which isn't compared here. A guest beside a vacancy wasn't tried, and a large one may lie lower there. Nor was it tried on the sites of the SiO2 or inside that, where it may lie lower. Relaxations ran to 0.015 eV/Å, looser than the program's default, on 4 k-points with a Gaussian smearing of 0.25 eV. Each energy is a single point on 22 k-points, at a smearing of 0.15 eV, with a search for lower electronic states, extrapolated to no smearing. In those the program solves a few k-points and interpolates to the rest, which isn't its default, and the search's trials take a coarser mesh. The other cells' meshes are about as dense. The other methods are such single points on r²SCAN's lowest structures, scaled to their own volume of CuAl2: PBEsol (510 eV, lengths × 1.0011) and RPBE (510 eV, lengths × 1.0199). Neighbours are an element's atoms up to 1.25 times as far as its nearest. A Bader charge is left out where the program warned that the basins are ill-defined. A segregation energy is a form's energy less that of the guest's lowest form in the perfect crystal, so a negative one means that the interface binds it. Whether the guest would dissolve or precipitate isn't tested.", "known_errors": "In our tests on 6 cases at interfaces, twice the area moved the lowest segregation energy by 0.04 eV on average (8% of the mean size, and at most 0.11 eV), and the change in the work of separation by 0.07 eV on average (8% of the mean size, and at most 0.18 eV). Harder searches on other potentials found a form over 0.05 eV lower, in the bulk or at the interface, in none of 20 random cases, and on the faces in 4 of 20. None of those tests had a compound wire or SiO2. ", "lab_check": "Too few measurements could be compared to pass or fail our segregation energies at interfaces. Against the only one, a loosely measured enthalpy at Al's interface with Al₂O₃, r²SCAN bound the guest too weakly, by 57% of the measured size.", "clean_interface": {"method": "r²SCAN", "surface_cells_of_wire_and_partner": [3, 5], "angle_between_their_shortest_lattice_vectors_deg": 15.0, "wire_strain_percent": 0, "partner_principal_strains_percent": [3.5, -0.4], "wire_thickness_A": 12.2, "partner_thickness_A": 10.4, "wire_atoms_in_a_full_layer": 18, "wire_atoms_added_at_the_interface": 0, "wires_outer_layers": [{"atoms": 18, "spacing_from_the_partners_first_layer_A": 1.9}], "pairs_across_the_interface": {"Al-O": {"shortest_A": 1.76, "within_2.24_A": {"pairs_per_nm2": 16.7, "mean_A": 1.89}}, "Al-Si": {"shortest_A": 2.87}, "Cu-O": {"shortest_A": 3.07}, "Cu-Si": {"shortest_A": 4.09}}, "work_of_separation_J_m2": 5.77, "work_of_adhesion_against_a_perfect_face_J_m2": 5.77, "work_of_parting_one_layer_within_the_wire_J_m2": 2.42, "bonds_that_the_partners_bare_face_formed_A": {"O-O": [1.45, 1.6, 1.61, 1.61]}, "partner": "Every layer of it has distorted, by 0.38 to 1.07 Å.", "found_by": "learned potentials' searches over translations and the number of the wire's formula units, with the lowest forms relaxed in r²SCAN. The orientation and termination were chosen, and the interface was kept sharp."}, "in_the_perfect_crystal": [{"form": "in place of Cu", "r²SCAN": {"site_without_the_guest": {"neighbours": "2 Cu at a mean 2.40 Å and 8 Al at a mean 2.56 Å", "Voronoi_volume_A3": 12.1}, "guest_to_neighbours_A": {"Cu": [2.42, 2.42], "Al": [2.65, 2.65, 2.65, 2.65, 2.66, 2.66, 2.66, 2.66]}, "guest_Voronoi_volume_A3": 13.3, "largest_move_of_the_host_A": 0.11, "guest_Bader_charge_e": 0.63, "guest_Hirshfeld_moment_muB": 0.0}, "PBEsol": {"guest_Hirshfeld_moment_muB": 0.0}, "RPBE": {"guest_Hirshfeld_moment_muB": 0.0}}], "at_the_interface": [{"form": "in place of Cu, 1.8 Å from the plane (the roomiest site)", "such_places_per_nm2": 0.93, "r²SCAN": {"site_without_the_guest": {"neighbours": "8 Al at a mean 2.65 Å, 1 Cu at a mean 2.55 Å and 3 O at a mean 3.52 Å", "Voronoi_volume_A3": 15.7}, "guest_off_that_site_A": 0.72, "guest_to_neighbours_A": {"Al": [2.62, 2.66, 2.67, 2.77, 2.85, 3.02, 3.11, 3.12, 3.15], "Cu": [2.75, 3.28], "O": [3.39, 3.71, 4.02, 4.05, 4.1, 4.21]}, "guest_Voronoi_volume_A3": 18.0, "largest_move_of_the_host_A": 0.65, "guest_Hirshfeld_moment_muB": 0.0, "segregation_energy_eV": -1.06}, "PBEsol": {"guest_Hirshfeld_moment_muB": 0.0}, "RPBE": {"guest_Hirshfeld_moment_muB": 0.0}}, {"form": "in place of Cu, 1.9 Å from the plane", "such_places_per_nm2": 0.93, "r²SCAN": {"site_without_the_guest": {"neighbours": "7 Al at a mean 2.59 Å and 1 Cu at a mean 2.58 Å", "Voronoi_volume_A3": 15.6}, "guest_off_that_site_A": 0.44, "guest_to_neighbours_A": {"Al": [2.57, 2.64, 2.67, 2.69, 2.74, 2.75, 2.75, 2.79], "Cu": [2.66]}, "guest_Voronoi_volume_A3": 16.6, "largest_move_of_the_host_A": 0.4, "guest_Hirshfeld_moment_muB": 0.54, "segregation_energy_eV": -0.64}}, {"form": "off its site, 1.2 Å from the plane, with one Cu site left empty 2.8 Å away", "such_places_per_nm2": 0.93, "r²SCAN": {"site_without_the_guest": {"neighbours": "1 Cu at a mean 2.37 Å, 7 Al at a mean 2.46 Å and 3 O at a mean 3.41 Å", "Voronoi_volume_A3": 12.9}, "guest_off_that_site_A": 2.8, "guest_to_neighbours_A": {"O": [2.13, 2.15], "Al": [2.71, 2.74, 2.76, 2.77, 2.77, 2.9, 2.99], "Si": [2.8]}, "guest_Voronoi_volume_A3": 14.8, "largest_move_of_the_host_A": 0.99, "guest_Hirshfeld_moment_muB": 0.44, "segregation_energy_eV": -0.56}}, {"form": "in place of Cu, 1.8 Å from the plane", "such_places_per_nm2": 0.93, "r²SCAN": {"site_without_the_guest": {"neighbours": "7 Al at a mean 2.58 Å, 1 Cu at a mean 2.49 Å and 4 O at a mean 3.64 Å", "Voronoi_volume_A3": 15.2}, "guest_off_that_site_A": 0.6, "guest_to_neighbours_A": {"O": [2.4], "Al": [2.54, 2.63, 2.74, 2.77, 2.79, 2.81, 2.84, 2.97], "Cu": [2.76]}, "guest_Voronoi_volume_A3": 16.4, "largest_move_of_the_host_A": 0.75, "guest_Bader_charge_e": 0.78, "guest_Hirshfeld_moment_muB": 0.62, "segregation_energy_eV": -0.56}}], "lowest_form": {"segregation_energy_eV": {"r²SCAN": -1.06, "PBEsol": -0.83, "RPBE": -0.77}, "agreement": "The methods agree on the sign. In r²SCAN, PBEsol and RPBE the interface binds the guest. They span 0.29 eV, or 27% of the largest."}, "cohesion": {"method": "The cell is parted between its two materials by 13 Å of vacuum, with a dipole correction, and relaxed. The change in the work of separation is the guest's energy on the faces less that in its lowest form at the interface (Rice and Wang's measure), so a positive one strengthens it and a negative one embrittles it. This is ideal brittle parting, with no plasticity, and it matters only as far as the guest gathers there. r²SCAN relaxed 7 of the potential's forms on the faces. The two materials stay joined at the cell's second interface.", "lab_check": "This sort missed its lab check, of the sign of a guest's effect on adhesion. With the guest in the lowest form that counted on either face, r²SCAN (in some cases r²SCAN+rVV10) had the right sign in 12 of 13 cases where it lowers a measured adhesion, and in 6 of 11 where it raises one (3 of 11 before we found values on oxides' faces unsound, and stopped counting them). With the guest kept on the wire's face those were 9 of 13 and 9 of 11. Most of the measurements are loose, and a bare face can be far more reactive than a real one.", "doubts": ["The bare oxygen-rich face is far more reactive than a real one, and the lowest way of pairing its oxygens wasn't searched for.", "Some of these results are doubtful; see the notes after them."], "with_the_guest_on_the_face_of_the_wire": {"form": "in place of Cu, 0.7 Å beneath the outermost plane of the face of CuAl2, though open to the vacuum", "r²SCAN": {"site_without_the_guest": {"neighbours": "1 Cu at a mean 2.47 Å and 8 Al at a mean 2.55 Å", "Voronoi_volume_A3": 14.1}, "guest_off_that_site_A": 0.58, "guest_to_neighbours_A": {"Al": [2.63, 2.64, 2.69, 2.71, 2.74, 2.8, 2.82, 2.96, 3.02], "Cu": [2.72]}, "largest_move_of_the_host_A": 0.93, "guest_Bader_charge_e": 0.85, "guest_Hirshfeld_moment_muB": 0.0, "change_in_work_function_eV": 0.03, "segregation_energy_eV": -0.59}, "PBEsol": {"guest_Hirshfeld_moment_muB": 0.0}, "RPBE": {"guest_Hirshfeld_moment_muB": 0.0}, "change_in_work_of_separation_eV_per_guest": {"r²SCAN": 0.47, "PBEsol": 0.5, "RPBE": 0.35}, "at_this_coverage": {"r²SCAN": {"J_m2": 0.07, "percent_of_the_clean_work": 1.2}}, "agreement": "The methods agree on the sign. In r²SCAN, PBEsol and RPBE it raises the work of this parting, which may not be the easiest. They span 0.15 eV, or 30% of the largest."}, "with_the_guest_on_the_face_of_the_other_material": "No value is given. That parting may be the easier one.", "notes_on_the_results": {"doubts": ["A form that counts on the faces moves three or more of the host's atoms by over 0.6 Å in this narrow cell, so its energy may depend on the coverage. ", "In r²SCAN, PBEsol and RPBE, on the faces, the cell without the guest is magnetic, and the guest can change its moments.", "The clean CuAl2 parts more easily within itself, so this isn't where the joint would break, and its own atoms may also gain by staying on the other face.", "So its faces are metastable, and the value of a guest that disturbs them is unsure by up to about 2.6 eV."]}}, "structure": {"about": "The lowest form at the interface, relaxed in r²SCAN, in Å, from the guest outwards. The interface is normal to z.", "cell": [[6.001, 6.001, 0.0], [-12.001, 6.001, 0.0], [0.117, 0.661, 22.618]], "atoms": "Ti 0.00 0.00 0.00; Al -1.31 -1.61 -1.60; Al -0.05 1.98 -1.78; Al -0.70 1.87 1.77; Cu 0.63 -0.34 -2.65; Al 2.19 1.20 1.19; Al -0.05 -2.78 0.61; Al 2.55 0.58 -1.51; Al 1.72 -2.19 -1.39; Al 2.26 -1.68 1.35; Al -2.98 0.36 0.93; Cu -1.97 2.61 -0.21; O -0.90 -2.34 2.28; Al -2.99 0.64 -1.69; Al -2.47 -2.11 1.38; O 2.95 -0.15 2.24; O 1.61 -2.25 2.92; O -1.64 1.81 3.23; Si 0.14 -2.03 3.51; O -0.14 -0.53 4.07; O 0.14 3.43 2.42; Al -1.34 0.65 -3.94; O 2.55 2.65 2.37; Cu -2.19 2.78 -2.74; Cu 3.87 2.26 -0.40; Al -0.05 -4.26 -1.85; Al 1.68 1.75 -3.99; Al -0.24 -2.39 -4.05; Si 1.37 3.03 3.44; O -4.01 1.13 2.38; Cu 3.72 -3.10 -0.16; O 1.12 1.75 4.38; Al -4.05 -2.26 -1.41; Al 2.76 -1.27 -3.87; Cu -2.28 -3.44 -2.84; Cu -5.00 -0.17 -0.39; Al 1.99 -4.61 0.76; Al -1.06 4.75 -1.50; Si -3.14 1.66 3.67; Al 4.75 -1.23 -1.54; Cu 0.74 -0.33 -5.08; Si 0.52 0.46 5.16; Al -3.16 -1.30 -4.01; Si 4.26 -0.35 3.21; Al -0.17 3.72 -3.97; Al 5.40 0.68 0.64; O -0.14 -3.03 4.75; Cu 3.73 -3.29 -2.66; Al -3.20 4.63 0.59; Al -4.30 3.49 -1.74; O 5.44 -0.46 2.09; O -3.16 0.59 4.89; Cu -5.15 -0.25 -2.79; Al -5.58 1.42 1.46; Al 1.75 -4.25 -3.98; O 4.34 0.91 4.19; Al -4.24 1.77 -4.02; O 4.34 -1.73 4.01; O 1.68 -0.38 5.93; Al 4.71 0.57 -4.01; O -4.23 -1.68 4.26; Al 5.81 -2.08 0.93; Cu -2.26 2.77 -5.21; O -0.55 0.99 6.22; Al -0.31 1.65 -6.17; Al 2.95 -5.43 -1.64; O -3.81 3.05 4.19; Al -6.31 -1.30 1.20; Al -1.36 -1.17 -6.33; Al -6.30 1.68 -1.45; O 3.59 -4.25 3.72; Cu -2.30 -3.30 -5.35; Al 2.84 0.51 -6.10; Si -4.04 -0.62 5.46; Si 4.01 -3.11 4.78; Al -3.15 4.80 -4.01; Al 1.77 -2.29 -6.38; Cu 6.97 -0.49 -0.60; O 2.84 -2.80 5.85; O -6.69 0.16 2.37; O -2.29 5.18 4.30; Cu 3.74 -3.31 -5.11; O -2.02 3.25 6.08; Al -3.24 0.81 -6.48; Si -3.08 4.09 5.21; Si 2.19 -1.66 6.79; Cu -5.19 -0.25 -5.19; Cu 6.79 -0.33 -2.90; Al 5.81 -2.42 -3.89; Si -1.40 2.09 7.04; Al -0.16 -4.25 -6.20; Cu 0.74 -0.27 -7.53; O -3.31 -1.35 6.67; Si 5.06 1.75 5.38; O 3.94 2.31 6.40; Al 4.87 -1.42 -6.13; Al -1.30 4.90 -6.19; O 1.01 -2.43 7.58; O -5.47 -0.02 5.87; Al -4.41 -2.36 -6.31; Al -7.23 0.71 -3.96; O -2.58 1.28 7.80; Si -2.64 -2.59 7.45; O -0.40 2.88 8.03; Al -4.31 3.73 -6.36; Cu -2.16 3.11 -7.67; O 3.32 -1.11 7.82; Cu 6.81 -0.28 -5.26; Al 2.69 -5.19 -6.39; O 6.08 0.77 6.12; O -1.45 -1.98 8.37; Si -8.16 0.28 3.13; O -4.18 4.79 6.14; Al 0.15 2.11 -8.65; Al 0.03 -2.97 -8.46; O 8.76 0.02 1.93; O -6.66 2.37 5.53; O 2.22 2.70 8.34; Al 3.74 -0.68 -8.23; Si -6.16 1.26 6.59; Si 0.08 -2.14 8.88; Cu 3.72 -3.20 -7.71; Cu 4.02 1.76 -8.04; Al -6.32 1.70 -6.58; Al -0.86 -0.39 -9.27; Cu -5.24 -0.36 -7.70; O -5.10 2.01 7.56; Cu 1.93 -1.82 -9.10; O 0.77 -0.82 9.50; Si 0.80 2.87 9.10; Si -3.89 1.78 8.62; Cu -3.83 -2.66 -8.65; Si 4.53 -0.70 8.77; Al -4.29 2.24 -8.65; Si 6.97 -0.18 7.05; Cu -2.09 1.72 -9.65; O 5.94 -0.98 8.03; Al -3.48 -0.27 -9.42; O 4.42 0.83 9.25; O 0.55 1.69 10.14; Al 2.53 1.05 -10.00; O -3.39 3.12 9.33; O -7.45 0.60 7.31; Cu 5.89 -2.12 -8.39; O 0.07 -3.31 10.00; Cu -1.86 -2.58 -10.05; Si 3.49 -5.27 8.50; Al 2.35 -4.42 -9.38; O -4.48 0.74 9.69; O 3.87 -3.87 9.22; Si 0.71 0.20 10.76; O 0.77 4.25 9.91; Al -1.41 4.32 -9.82; Al 5.98 0.29 -9.20; O -0.67 -0.90 -10.98; O 1.92 -0.40 -10.91; O 4.48 -1.53 10.20; O -2.36 5.52 9.53; O 7.99 0.73 7.91; Cu -7.84 0.20 -8.23; O -3.71 -1.27 -10.89; Si -3.13 4.35 10.35; Al -6.25 0.89 -9.83; O -2.22 3.34 -11.07; Si 4.95 1.65 10.56; Si 4.06 -3.11 10.61; Si -4.84 -0.44 10.73; Cu 8.09 -0.97 -8.60; O 3.63 1.75 -11.29; O 2.69 -3.98 -11.06; O 5.51 -0.07 -11.00; Al 5.86 -2.00 -10.90; O -6.25 -0.66 -10.93; O -6.66 2.07 -11.15; O 7.44 -1.19 10.85"}, "run_times": ["relaxations with the learned potential PET-MAD, which propose the guest's sites, 3 runs (96 to 175 atoms): 52 to 330 s each on 16 vCPUs (AMD EPYC, Intel Xeon).", "r²SCAN relaxation, 8 runs (96 to 175 atoms): 90 to 1,226 s each on 8 vCPUs (AMD EPYC, AMD EPYC 9755, Intel Xeon).", "r²SCAN single point, with a search for lower electronic states, in the DFT code (96 atoms): 303 s on 8 vCPUs (AMD EPYC).", "r²SCAN single point, with a search for lower electronic states, in the DFT code (96 atoms): 392 s on 16 vCPUs (AMD EPYC).", "PBEsol stresses of the perfect crystal, for its lattice, in the DFT code (6 atoms): 51 s on 16 vCPUs (AMD EPYC).", "PBEsol single point, with a search for lower electronic states, in the DFT code, 2 runs (96 atoms): 140 to 316 s each on 8 vCPUs (AMD EPYC).", "RPBE stresses of the perfect crystal, for its lattice, in the DFT code (6 atoms): 49 s on 16 vCPUs (AMD EPYC).", "RPBE single point, with a search for lower electronic states, in the DFT code, 2 runs (96 atoms): 136 to 317 s each on 8 vCPUs (AMD EPYC).", "r²SCAN relaxation, 9 runs (175 atoms): 529 to 3,095 s each on 16 vCPUs (AMD EPYC, Intel Xeon).", "r²SCAN single point, with a search for lower electronic states, in the DFT code, 6 runs (175 atoms): 40 to 148 s each on one H100.", "r²SCAN single point, with a search for lower electronic states, in the DFT code, 3 runs (175 atoms): 746 to 1,068 s each on 32 vCPUs (AMD EPYC 9755, Intel Xeon).", "PBEsol single point, with a search for lower electronic states, in the DFT code, 3 runs (175 atoms): 25 to 60 s each on one H100.", "PBEsol single point, with a search for lower electronic states, in the DFT code, 2 runs (175 atoms): 20 to 58 s each on one H200.", "RPBE single point, with a search for lower electronic states, in the DFT code, 4 runs (175 atoms): 29 to 73 s each on one H100.", "r²SCAN relaxation (175 atoms): 36 s on one H200.", "r²SCAN relaxation, 10 runs (175 atoms): 36 to 81 s each on one H100.", "RPBE single point, with a search for lower electronic states, in the DFT code (175 atoms): 57 s on one H200."]}